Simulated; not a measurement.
{"about": "The threshold displacement energy is the least kinetic energy that one atom of a crystal has to be given for a defect to be left behind. It decides which ions and electrons damage the crystal in plasma etching, ion implantation and electron microscopy, and it depends strongly on the direction of the kick.", "case": "Mg, bonded to 6 O, in MgO (rock salt structure), kicked in one direction (about 3° off [1 0 0], 3° from pointing at a bonded neighbour)", "series": ["Displacing Mg, bonded to 6 O, in MgO (rock salt structure), as the kick's direction (indexed in cubic axes) changes", "Displacing an atom A, bonded to 6 X, in crystals AX of the rock salt structure, with the kick's direction fixed (about 3° off [1 0 0], 3° from pointing at a bonded neighbour), as the crystal changes"], "method": "Born–Oppenheimer molecular dynamics in r²SCAN, in VASP (plane waves to 400 eV, the PAW files Mg, O_GW_new, the Γ point alone, no spin, and Gaussian smearing of 0.1 eV), in a cell of 184 atoms at the lattice constants of r²SCAN. One atom of the relaxed crystal is given the kick, and our own velocity Verlet integrator moves the atoms on VASP's forces. Friction on the half of the atoms that lie farthest from the kick stands in for the rest of the crystal. A trajectory ends once every atom is back on a site of its own element, though not necessarily its first one, or once the damage has stopped changing. What is left is then relaxed, and counts as damage if an atom is still out of place and the cell lies over 0.5 eV above the perfect one. The kick is raised in strides of 20%, or more while no atom gets far, and the first stride that leaves damage is halved. Where an atom first went over 1.8 bonds and came back, at under two thirds of the threshold, the kicks 9.5% on either side are tried too.", "limits": "The nuclei are classical and start at rest, with no thermal or zero-point motion, which would blur the threshold. The electrons stay in their lowest state without spin, so excited states and doping play no part. The cell as a whole is neutral, though a vacancy and an interstitial in it can take opposite charges. Damage counts as lasting if it's still there at the end, however small the barrier to its healing, so much of it may not survive at room temperature. A stronger kick doesn't always leave more damage, and a narrow window of damage can be missed between the kicks that were tried, or below them.", "tests_of_the_method": "The cell's size, the friction and the rules for ending a trajectory were tested without DFT, on 180 thresholds in eight classical models of Si, diamond, SiC, GaN, CdTe, quartz and MgO, against longer runs in cells of about 4,000 atoms with no friction, and with the damage relaxed in both. Of the thresholds for any damage, 60% were the same and 86% within 20%, but 8% differed by over a factor of 1.5, and those for a vacancy and an interstitial did about as well. In the same models a search in steps of 9.5% found a lower window of damage in a tenth of the cases, a median 30% lower. The PAW files' errors at short range are from two free atoms' energy in r²SCAN, in VASP at 400 eV, less that with all electrons, in PySCF. Of 24 relaxed vacancy–interstitial pairs that were drawn at random (in Al2O3, AlN, GaAs, Ge, MgO, Si3N4, SiC, SiGe, SiO2), and run for 0.5 ps at about 250 K, 24 lasted. ", "lab_check": "In oxides this method missed its check against measurements. It sets r²SCAN's least threshold for a vacancy and an interstitial, over 10 to 16 directions, against one study's least threshold for each atom, as measured by irradiation with electrons: Al in Al2O3, 16.4 against 18 eV (−9%, Radiation Effects 74, 181 (1983)); O in Al2O3, 21.6 against 76 eV (−72%, Radiation Effects 74, 181 (1983)); O in MgO, 19.7 against 49 eV (−60%, J. Chem. Phys. 90, 807 (1989)). Other measurements for O in Al2O3 run from 40 to 90 eV. The median error is 60%, against a pass mark of 25%. Of the 3 pairs whose measured values differ by a factor of 1.5 or more, 3 are in the right order, against a mark of 80%, and the error in their log ratios is 81% of those ratios' size, against a mark of 50%. That is 3 of the 6 atoms that were planned, and the rest were left out for their cost and their little use in chips. Our damage may be among any element and has to last only a picosecond or less, whereas a measurement is put down to one element, and sees only defects that last far longer. The cause of the miss isn't known. These lowest pairs were each run for 0.5 ps at about 280 K and at 890 K. That of O in Al2O3 healed in one of its two runs, but the next lowest, at 23.7 eV, lasted, as did the other two.", "crystal_in_r²SCAN": {"name": "MgO (rock salt structure)", "axes_in_which_directions_are_indexed_Å": {"a": [4.195, 0.0, 0.0], "b": [0.0, 4.195, 0.0], "c": [0.0, 0.0, 4.195]}, "volume_per_atom_Å³": 9.23, "masses_Da": {"Mg": 24.3, "O": 16.0}, "shortest_distance_between_the_supercell's_images_Å": 12.9, "the_struck_atom's_bonds_Å": {"O": [2.1, 2.1, 2.1, 2.1, 2.1, 2.1]}, "the_struck_atom's_Bader_charge": 1.66, "mean_Bader_charges": {"Mg": 1.66, "O": -1.66}}, "direction": {"name": "about 3° off [1 0 0], 3° from pointing at a bonded neighbour", "unit_vector": [0.999, 0.001, -0.052], "atoms_near_its_line": [{"element": "O", "ahead_Å": 0.11, "aside_Å": 2.09}, {"element": "O", "ahead_Å": 2.09, "aside_Å": 0.11}, {"element": "Mg", "ahead_Å": 2.2, "aside_Å": 1.98}, {"element": "Mg", "ahead_Å": 4.19, "aside_Å": 0.22}, {"element": "O", "ahead_Å": 4.3, "aside_Å": 1.88}]}, "threshold_displacement_energy_in_r²SCAN": {"for_any_lasting_damage": {"eV": 112.0, "between_eV": [106.0, 117.0]}, "for_a_vacancy_and_an_interstitial": {"eV": 112.0, "between_eV": [106.0, 117.0]}, "about": "Each is the middle of the two kicks that it lies between. The second needs an empty site: one that is left over when as many sites as possible are each given an atom of their own, within 0.8 of their shortest bond, or 0.65 for an atom of another element that has a nearer site. The second is usually sought up to three times the first, or 153 eV. The first also counts switched bonds and swapped atoms, if they cost over 0.5 eV. Either counts damage among any of the crystal's elements, and not only the struck one."}, "kicks_tried_in_r²SCAN": [{"kick_eV": 11.9, "outcome": "no damage: the crystal healed", "farthest_move_of_the_struck_atom_Å": 0.93, "most_kinetic_energy_of_another_atom_eV": 5.7, "fs": 43, "steps": 24, "drift_in_energy_as_percent_of_the_kick": 1.2}, {"kick_eV": 20.6, "outcome": "no damage: the crystal healed", "farthest_move_of_the_struck_atom_Å": 1.09, "most_kinetic_energy_of_another_atom_eV": 11.2, "fs": 62, "steps": 39, "drift_in_energy_as_percent_of_the_kick": 1.3}, {"kick_eV": 29.7, "outcome": "no damage: the crystal healed", "farthest_move_of_the_struck_atom_Å": 1.22, "most_kinetic_energy_of_another_atom_eV": 17.6, "fs": 49, "steps": 41, "drift_in_energy_as_percent_of_the_kick": 0.3}, {"kick_eV": 42.8, "outcome": "no damage: the crystal healed", "farthest_move_of_the_struck_atom_Å": 1.38, "most_kinetic_energy_of_another_atom_eV": 27.1, "fs": 58, "steps": 54, "drift_in_energy_as_percent_of_the_kick": -0.2}, {"kick_eV": 51.4, "outcome": "no damage: the crystal healed", "farthest_move_of_the_struck_atom_Å": 1.47, "most_kinetic_energy_of_another_atom_eV": 33.3, "fs": 60, "steps": 60, "drift_in_energy_as_percent_of_the_kick": -0.3}, {"kick_eV": 61.6, "outcome": "no damage: the crystal healed", "farthest_move_of_the_struck_atom_Å": 1.57, "most_kinetic_energy_of_another_atom_eV": 41.0, "fs": 62, "steps": 65, "drift_in_energy_as_percent_of_the_kick": -0.5}, {"kick_eV": 74.0, "outcome": "no damage: the crystal healed", "farthest_move_of_the_struck_atom_Å": 1.7, "most_kinetic_energy_of_another_atom_eV": 50.1, "fs": 74, "steps": 75, "drift_in_energy_as_percent_of_the_kick": -0.5}, {"kick_eV": 88.7, "outcome": "no damage: the crystal healed", "farthest_move_of_the_struck_atom_Å": 1.86, "most_kinetic_energy_of_another_atom_eV": 60.8, "fs": 115, "steps": 96, "drift_in_energy_as_percent_of_the_kick": -0.3}, {"kick_eV": 106.0, "outcome": "no damage: the crystal healed", "farthest_move_of_the_struck_atom_Å": 2.4, "most_kinetic_energy_of_another_atom_eV": 73.6, "fs": 137, "steps": 115, "drift_in_energy_as_percent_of_the_kick": -0.8}, {"kick_eV": 117.0, "outcome": "damage (empty sites: 1 Mg; atoms between sites or sharing one: 1 Mg)", "farthest_move_of_the_struck_atom_Å": 4.47, "most_kinetic_energy_of_another_atom_eV": 81.3, "stored_energy_eV": 9.9, "fs": 474, "steps": 227, "drift_in_energy_as_percent_of_the_kick": -0.4}, {"kick_eV": 128.0, "outcome": "damage (empty sites: 1 O; atoms between sites or sharing one: 2 O)", "farthest_move_of_the_struck_atom_Å": 5.25, "most_kinetic_energy_of_another_atom_eV": 89.1, "stored_energy_eV": 10.06, "fs": 634, "steps": 287, "drift_in_energy_as_percent_of_the_kick": -0.1}], "course_of_the_weakest_damaging_kick_in_r²SCAN": {"kick_eV": 117.0, "columns": ["fs", "the struck atom's distance from its site, Å", "its kinetic energy, eV", "the cell's potential energy, eV"], "rows": [[3.33, 0.99, 93.58, 21.89], [4.49, 1.28, 56.7, 47.13], [6.68, 1.59, 10.2, 31.05], [10.02, 1.79, 4.0, 67.95], [15.38, 2.02, 2.23, 50.69], [22.8, 2.25, 1.09, 48.28], [34.3, 2.56, 1.14, 69.16], [51.47, 3.19, 1.45, 65.33], [76.3, 3.53, 1.96, 62.47], [113.99, 4.3, 0.44, 49.09], [171.57, 4.12, 0.73, 46.76], [257.46, 4.0, 0.69, 36.63], [384.12, 4.08, 0.56, 24.66]], "highest_potential_energy": {"eV": 69.73, "as_percent_of_the_kick": 60, "fs": 59.3, "the_struck_atom's_distance_from_its_site_Å": 3.38}, "most_kinetic_energy_of_another_atom": {"element": "O", "eV": 81.3, "fs": 7.4}, "closest_approaches_Å": {"Mg–Mg": 1.46, "Mg–O": 0.87, "O–O": 1.18}, "error_of_the_PAW_files_for_two_free_atoms_that_close_as_percent_of_the_kick": {"Mg–Mg": -0.6, "Mg–O": -0.1, "O–O": 0.1}}, "what_it_leaves_in_r²SCAN": {"kick_eV": 117.0, "the_struck_atom_ends": "on another site of its own element, 4.0 Å from its start", "empty_sites": [{"element": "Mg", "from_the_struck_atom's_site_Å": 0.0}], "atoms_out_of_place": 1, "those_atoms": [{"atom": "another Mg (number 24)", "moved_Å": 1.81, "nearest_site": "Mg", "from_that_site_Å": 1.8, "from_the_nearest_empty_site_or_its_periodic_image_Å": 5.44, "neighbours_Å": [["O", 1.83], ["O", 1.83], ["O", 1.84], ["O", 1.84], ["Mg", 2.27], ["Mg", 2.27], ["Mg", 2.28], ["Mg", 2.28]]}], "atoms_that_took_a_like_atom's_site": 1, "stored_energy_eV": 9.9, "stored_as_percent_of_the_kick": 8}, "energies_by_method": {"about": "Single points in VASP, without spin, on the r²SCAN structures from the kick of 117.0 eV, each less the perfect cell's energy in the same method. They show how far the methods agree on the energies behind the threshold, and aren't thresholds themselves.", "potential_energy_of_its_highest_frame": {"r²SCAN": {"eV": 69.73}, "PBEsol": {"eV": 66.52, "percent_over_r²SCAN": -4.6}, "RPBE": {"eV": 69.4, "percent_over_r²SCAN": -0.5}, "HSE06": {"eV": 69.13, "percent_over_r²SCAN": -0.9}, "with_other_settings": {"r²SCAN on four k-points": {"eV": 69.72, "percent_over_r²SCAN": 0.0}}, "the_methods_agree_on_its_sign": true}, "energy_stored_in_the_relaxed_damage": {"r²SCAN": {"eV": 9.9}, "PBEsol": {"eV": 9.73, "percent_over_r²SCAN": -1.7}, "RPBE": {"eV": 10.15, "percent_over_r²SCAN": 2.6}, "HSE06": {"eV": 9.75, "percent_over_r²SCAN": -1.5}, "with_other_settings": {"r²SCAN on four k-points": {"eV": 9.89, "percent_over_r²SCAN": 0.0}}, "the_methods_agree_on_its_sign": true}, "spin": "In r²SCAN, a start from parallel moments on the atoms around the damage finds no lower state with spin."}, "projectiles_from_r²SCAN's_threshold_for_any_damage": {"about": "The least energy with which each could hand a free atom of this element 112.0 eV, in one head-on collision. These aren't a real ion's thresholds: it loses energy on its way in and pushes on several atoms at once, but in a compound can hand on more by way of another element's atom.", "ions_eV": {"H": 732.0, "He": 231.0, "B": 131.0, "F": 114.0, "Ar": 119.0, "As": 151.0, "Xe": 212.0}, "electron_keV": 726.0}, "structures": {"about": "Lengths are in Å, positions are Cartesian, and atoms are counted from 0.", "primitive_cell": {"symbols": ["Mg", "O"], "cell": [[0.0, 2.0975, 2.0975], [2.0975, 0.0, 2.0975], [2.0975, 2.0975, 0.0]], "positions": [[0.0, 0.0, 0.0], [2.0975, 2.0975, 2.0975]]}, "struck_atom_of_the_primitive_cell": 0, "supercell_in_primitive_vectors": [[5, -2, -3], [3, 3, -2], [4, -2, 2]], "struck_atom_of_the_supercell": {"number": 0, "starts_at": [0.0, 0.0, 0.0]}, "supercell_after_the_kick_of_117.0_eV": {"symbols": ["Mg", "O", "Mg", "O", "Mg", "O", "Mg", "O", "Mg", "O", "Mg", "O", "Mg", "O", "Mg", "O", "Mg", "O", "Mg", "O", "Mg", "O", "Mg", "O", "Mg", "O", "Mg", "O", "Mg", "O", "Mg", "O", "Mg", "O", "Mg", "O", "Mg", "O", "Mg", "O", "Mg", "O", "Mg", "O", "Mg", "O", "Mg", "O", "Mg", "O", "Mg", "O", "Mg", "O", "Mg", "O", "Mg", "O", "Mg", "O", "Mg", "O", "Mg", "O", "Mg", "O", "Mg", "O", "Mg", "O", "Mg", "O", "Mg", "O", "Mg", "O", "Mg", "O", "Mg", "O", "Mg", "O", "Mg", "O", "Mg", "O", "Mg", "O", "Mg", "O", "Mg", "O", "Mg", "O", "Mg", "O", "Mg", "O", "Mg", "O", "Mg", "O", "Mg", "O", "Mg", "O", "Mg", "O", "Mg", "O", "Mg", "O", "Mg", "O", "Mg", "O", "Mg", "O", "Mg", "O", "Mg", "O", "Mg", "O", "Mg", "O", "Mg", "O", "Mg", "O", "Mg", "O", "Mg", "O", "Mg", "O", "Mg", "O", "Mg", "O", "Mg", "O", "Mg", "O", "Mg", "O", "Mg", "O", "Mg", "O", "Mg", "O", "Mg", "O", "Mg", "O", "Mg", "O", "Mg", "O", "Mg", "O", "Mg", "O", "Mg", "O", "Mg", "O", "Mg", "O", "Mg", "O", "Mg", "O", "Mg", "O", "Mg", "O", "Mg", "O", "Mg", "O", "Mg", "O"], "cell": [[-10.4877, 4.1951, 6.2926], [2.0975, 2.0975, 12.5853], [0.0, 12.5853, 4.1951]], "positions": [[4.02, 0.31, -0.3], [2.11, 2.09, 2.09], [0.0, 2.04, 2.02], [2.1, 4.19, 4.19], [0.0, 6.29, 2.1], [2.11, 8.37, 4.2], [-2.02, 2.08, 4.11], [0.0, 4.19, 6.29], [0.01, 4.19, 4.18], [2.09, 6.28, 6.29], [0.02, 2.1, 6.29], [2.1, 4.21, 8.37], [-4.18, 4.2, 4.13], [-2.11, 6.28, 6.3], [-2.1, 6.29, 4.18], [-0.02, 8.36, 6.31], [-0.01, 8.37, 4.19], [2.04, 10.47, 6.31], [-2.07, 4.2, 6.28], [0.01, 6.3, 8.39], [-0.01, 6.28, 6.29], [2.1, 8.4, 8.38], [0.03, 4.18, 8.4], [2.1, 6.31, 10.47], [-5.26, 3.14, 7.34], [-4.18, 6.35, 8.4], [-4.18, 6.35, 6.28], [-2.09, 8.4, 8.39], [-2.09, 8.41, 6.27], [-0.01, 10.48, 8.42], [-0.03, 10.55, 6.23], [2.12, 12.57, 8.4], [-3.95, 4.46, 8.66], [-2.1, 6.29, 10.48], [-2.03, 6.36, 8.39], [0.0, 8.39, 10.49], [0.0, 8.4, 8.39], [2.09, 10.48, 10.5], [-2.02, 4.18, 10.56], [-0.02, 6.32, 12.58], [0.02, 6.29, 10.5], [2.09, 8.4, 12.59], [0.08, 4.13, 12.59], [2.1, 6.31, 14.7], [-8.51, 6.29, 6.29], [-6.29, 8.4, 8.39], [-6.3, 8.42, 6.28], [-4.19, 10.48, 8.38], [-4.18, 10.49, 6.26], [-2.12, 12.59, 8.42], [-2.03, 12.58, 6.2], [0.01, 14.69, 8.4], [-8.49, 4.2, 8.33], [-6.28, 6.3, 10.48], [-6.31, 6.33, 8.39], [-4.19, 8.4, 10.49], [-4.19, 8.42, 8.39], [-2.09, 10.47, 10.5], [-2.08, 10.49, 8.38], [0.01, 12.58, 10.49], [0.0, 12.58, 8.41], [2.1, 14.68, 10.47], [-6.31, 4.21, 10.53], [-4.2, 6.31, 12.59], [-4.19, 6.36, 10.56], [-2.1, 8.4, 12.58], [-2.09, 8.4, 10.49], [-0.01, 10.49, 12.59], [0.0, 10.47, 10.51], [2.1, 12.57, 12.57], [-4.2, 4.2, 12.61], [-2.09, 6.3, 14.67], [-2.08, 6.29, 12.59], [0.0, 8.39, 14.68], [0.0, 8.39, 12.59], [2.1, 10.47, 14.67], [-2.08, 4.18, 14.64], [-0.01, 6.28, 16.78], [0.02, 6.29, 14.66], [2.09, 8.38, 16.78], [-8.4, 8.39, 8.38], [-6.29, 10.48, 10.49], [-6.3, 10.49, 8.38], [-4.18, 12.52, 10.48], [-4.19, 12.52, 8.31], [-2.06, 14.67, 10.47], [-8.4, 6.28, 10.47], [-6.29, 8.39, 12.58], [-6.3, 8.39, 10.49], [-4.2, 10.49, 12.59], [-4.19, 10.47, 10.48], [-2.11, 12.59, 12.58], [-2.04, 12.52, 10.49], [-0.02, 14.68, 12.56], [-6.3, 6.3, 12.59], [-4.19, 8.41, 14.67], [-4.19, 8.4, 12.6], [-2.1, 10.49, 14.68], [-2.09, 10.48, 12.6], [-0.01, 12.59, 14.68], [0.02, 12.59, 12.6], [2.08, 14.68, 14.53], [-4.21, 6.3, 14.66], [-2.1, 8.39, 16.78], [-2.09, 8.4, 14.67], [-0.02, 10.47, 16.78], [0.01, 10.5, 14.69], [2.09, 12.44, 16.78], [-8.41, 12.59, 8.4], [-6.26, 14.63, 10.47], [-6.31, 14.68, 8.35], [-4.22, 16.8, 10.46], [-8.4, 10.48, 10.48], [-6.31, 12.53, 12.61], [-6.31, 12.55, 10.47], [-4.19, 14.67, 12.6], [-3.96, 14.41, 10.21], [-2.06, 16.8, 12.59], [-8.39, 8.39, 12.58], [-6.29, 10.47, 14.69], [-6.3, 10.46, 12.59], [-4.21, 12.59, 14.67], [-4.19, 12.55, 12.59], [-2.13, 14.69, 14.66], [-2.06, 14.67, 12.6], [0.01, 16.78, 14.68], [-8.4, 6.29, 14.65], [-6.28, 8.39, 16.78], [-6.31, 8.38, 14.69], [-4.2, 10.51, 16.76], [-4.19, 10.5, 14.68], [-2.12, 12.57, 16.77], [-2.08, 12.6, 14.69], [-0.15, 14.68, 16.77], [0.07, 14.68, 14.75], [2.09, 16.93, 16.77], [-6.42, 6.29, 16.79], [-4.17, 8.48, 18.86], [-4.2, 8.47, 16.7], [-2.09, 10.5, 18.88], [-2.08, 10.51, 16.77], [0.0, 12.59, 18.88], [0.06, 12.65, 16.77], [2.1, 14.68, 19.02], [-8.5, 14.75, 10.48], [-6.26, 16.8, 12.64], [-8.47, 12.52, 12.57], [-6.31, 14.66, 14.74], [-6.56, 14.41, 12.85], [-4.18, 16.8, 14.75], [-8.4, 10.47, 14.69], [-6.29, 12.58, 16.8], [-6.3, 12.52, 14.75], [-4.21, 14.68, 16.78], [-4.19, 14.67, 14.72], [-2.11, 16.8, 16.79], [-8.4, 8.33, 16.84], [-6.28, 10.51, 18.88], [-6.31, 10.48, 16.8], [-4.2, 12.59, 18.88], [-4.19, 12.58, 16.79], [-2.12, 14.67, 18.87], [-2.12, 14.68, 16.78], [0.01, 16.78, 18.86], [-8.46, 14.69, 14.74], [-6.29, 16.78, 16.79], [-8.4, 12.58, 16.79], [-6.29, 14.68, 18.89], [-6.3, 14.68, 16.81], [-4.2, 16.78, 18.87], [-8.4, 10.52, 18.88], [-6.29, 12.59, 20.98], [-6.3, 12.59, 18.89], [-4.19, 14.68, 20.98], [-4.2, 14.68, 18.88], [-2.08, 16.77, 20.91], [-8.39, 16.78, 16.79], [-6.29, 18.88, 18.86], [-8.4, 14.69, 18.9], [-6.29, 16.79, 20.98], [-6.31, 16.79, 18.89], [-4.18, 18.9, 20.89], [-8.4, 16.84, 21.04], [-6.2, 18.89, 23.06]]}}, "run_times": ["r²SCAN relaxation of the crystal's own cell in VASP (2 atoms): 17 s on 16 vCPUs (AMD EPYC).", "r²SCAN relaxation in VASP (184 atoms): 409 s on 32 vCPUs (AMD EPYC).", "a leg of a r²SCAN trajectory in VASP, 22 runs (184 atoms): 336 to 3,962 s each on 32 vCPUs (AMD EPYC, Intel Xeon).", "r²SCAN relaxation after a trajectory, in VASP, 2 runs (184 atoms): 823 to 1,036 s each on 32 vCPUs (AMD EPYC, Intel Xeon).", "single points in VASP (r²SCAN, PBEsol, RPBE), 3 runs (184 atoms): 157 to 203 s each on 32 vCPUs (AMD EPYC, Intel Xeon).", "single point in VASP (r²SCAN), 4 runs (184 atoms): 209 to 443 s each on 32 vCPUs (AMD EPYC, Intel Xeon).", "single points in VASP (r²SCAN, HSE06), 3 runs (184 atoms): 754 to 951 s each on 32 vCPUs (AMD EPYC, Intel Xeon).", "r²SCAN single point in VASP, with Bader's charges by critic2 (184 atoms): 137 s on 32 vCPUs (AMD EPYC)."]}